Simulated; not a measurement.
{"formula": "UReC2", "space_group": "Pnma", "property": "magnetic ordering temperature, exchange couplings and magnons", "method": {"name": "r²SCAN linear response, with a classical Monte Carlo", "program": "The DFT code and UppASD 6.0.2"}, "notes": ["The spins are turned slightly, with all the electrons free to relax, and the energy is mapped on E = −Σ J e·e over pairs of unit vectors, so a positive J favours parallel spins.", "The response is on a k-mesh of 512 points, with 172 empty bands and a smearing of 0.1 eV.", "The Curie–Weiss temperature is much rougher than an ordering temperature, and can have the wrong sign where couplings compete.", "The remaining notes are on the crystal's structure and ground state.", "A partly filled 5f shell has several states in r²SCAN, and a calculation can end in one that is up to 0.1 eV per atom above the lowest, with another gap and another ranking of the magnetic orders. In our tests, r²SCAN's volumes for metals with moments on uranium ran from 4% too small to 7% too large. In our tests against measurement, r²SCAN bound uranium's carbides too weakly, by 0.05 to 0.3 eV per atom, and most where they have least carbon.", "DFT can miss strong correlation in the 5f bands of uranium, so the real states at the Fermi level may be quite different.", "r²SCAN can give a metal moments that are too large, or that the real one lacks, and can choose the wrong order."], "caution": "Some of these results are doubtful; see the notes after them.", "values": {"curie_temperature_K": null}, "structure": {"cell": {"a": 5.629, "b": 3.189, "c": 10.992}, "sites": [["U", "4c", 0.0812, 0.25, 0.1411], ["Re", "4c", 0.4244, 0.25, 0.8957], ["C", "4c", 0.164, 0.25, 0.7571], ["C", "4c", 0.2411, 0.25, 0.4922]], "relaxed_in": "r²SCAN", "starting_structure": "a calculated one from the Materials Project"}, "ground_state": {"method": "r²SCAN", "program": "dft", "energy_above_hull_meV_per_atom": 0, "magnetic_order": "ferromagnetic"}, "notes_on_the_results": {"notes": ["Because of the f moments of U, none of the figures below is given as a value.", "In this calculation it is a metal. Its spins are U 1.12 μB, with what they induce around them. Spin–orbit coupling is left out, and the functional describes the f moments of U badly, so what follows may be far from the truth.", "The chief couplings in meV, each with the first atom's number of such neighbours: U–U +31.0 (2 at 3.19 Å), +4.8 (2 at 3.61 Å), +6.2 (2 at 3.69 Å), −3.2 (4 at 4.88 Å), +1.0 (4 at 6.03 Å), +1.5 (4 at 7.37 Å). They are chosen by strength, number and nearness, and the strongest left out is U–U +1.7 (2 at 5.86 Å).", "All of one atom's couplings add up to: U +86.7 meV. The model fades them out between 7 and 14 Å, and each sum is of the faded ones, though the chief couplings are given whole.", "In the model this order is stable against every small turn, so no spiral, canting or other order lies lower.", "In a classical Monte Carlo (UppASD) it orders at 209 K, against 335 K in mean field. Moments this small change their size as they turn, which the model leaves out, so the temperatures may be wrong by a factor of two or more. The Curie–Weiss temperature is +335 K.", "Magnons, by UppASD's linear spin-wave theory without anisotropy: their band is 328 meV wide, and the stiffness D of ħω = Dq² is 311 meV Å², the geometric mean of three principal values that run from 180 to 730. That is an exchange stiffness A of 2.8 pJ/m. The higher magnons would be broadened by the electrons' spin flips.", "The remaining notes are on the crystal's structure and ground state.", "The ground state's moments on uranium are the spins alone, without the orbital moments that spin–orbit coupling brings. The real moments on uranium, and their order, may be quite different, and in many such metals they vanish."]}, "run_times": {"this_property": ["r²SCAN single point (16 atoms, 80 k-points, spin-polarised, light settings): 48 s on 4 vCPUs (AMD EPYC).", "r²SCAN single point with exchange couplings (16 atoms, 512 k-points, spin-polarised): 56 min on 16 vCPUs (AMD EPYC).", "UppASD, classical Heisenberg Monte Carlo temperature scan with the model's ground state and spin waves (4 spins and 476 couplings per cell, supercells of some thousands of spins): 27 s on 16 vCPUs (AMD EPYC).", "Together these used 15 vCPU-hours."]}}